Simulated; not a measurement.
{"formula": "AgSbSe", "space_group": "Pnma", "property": "band gap", "method": {"name": "HSE06, without phonons or spin–orbit coupling, but for the values that name the coupling", "program": "dft", "known_error": "In our tests on 80 compounds of Cu or Ag, HSE06 missed the measured gap by 0.35 eV on average, and was usually too narrow."}, "notes": ["HSE06's band edges were sought on its k-mesh, at points where the ground state's bands lie at or near their edges, and where its own levels pointed to a narrower gap. So a place that symmetry doesn't fix is usually taken from those bands, and is only rough.", "The change that spin–orbit coupling makes to the gap is from HSE06 made self-consistent with it.", "Coordinates of k are in the reciprocal axes of the conventional cell.", "The remaining notes are on the crystal's structure and ground state.", "The ground state's two gaps alone don't show whether spin–orbit coupling has inverted the bands."], "structure": {"cell": {"a": 12.704, "b": 4.295, "c": 6.351}, "sites": [["Ag", "4c", 0.1727, 0.25, 0.0499], ["Sb", "4c", 0.0175, 0.25, 0.3522], ["Se", "4c", 0.3332, 0.25, 0.3134]], "relaxed_in": "r²SCAN+rVV10", "starting_structure": "a calculated one from the Alexandria database"}, "values": {"band_gap_eV": 0.61, "gap_type": "indirect, but nearly direct", "valence_top_at": "Γ", "conduction_bottom_at": "near k = (0, 0, 0.36)", "least_direct_gap_eV": 0.63, "least_direct_gap_at": "Γ", "band_gap_with_spin_orbit_eV": 0.48, "gap_type_with_spin_orbit": "direct, or nearly so", "least_direct_gap_with_spin_orbit_eV": 0.48}, "ground_state": {"method": "r²SCAN+rVV10", "program": "dft", "energy_above_hull_meV_per_atom": 70, "band_gap_eV": 0.14, "band_gap_with_spin_orbit_eV": 0.07, "magnetic_order": "none"}, "run_times": {"this_property": ["HSE06 single point with band energies, 2 runs (12 atoms, 64 k-points): 33 s (bands at 2 k-points) and 42 s (bands at 4 k-points) on 32 vCPUs (AMD EPYC).", "HSE06 single point with band energies, 4 runs (12 atoms): from 19 s (18 k-points, bands at 5 k-points) to 33 s (30 k-points, bands at 7 k-points) on 16 vCPUs (AMD EPYC), summing to 1.9 min.", "HSE06 single point (12 atoms, 64 k-points): 70 s on 32 vCPUs (AMD EPYC).", "HSE06 single point, 2 runs (12 atoms): 27 s (18 k-points) and 77 s (30 k-points) on 16 vCPUs.", "HSE06+SOC single point with band energies, 2 runs (12 atoms, 30 k-points): 5.2 min (bands at 1 k-point) and 6.3 min (bands at 7 k-points) on 16 vCPUs (AMD EPYC).", "Together these used 5.3 vCPU-hours."]}}